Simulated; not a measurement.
{"formula": "K2MnU3O11", "space_group": "R-3c", "property": "lattice thermal conductivity", "of": {"temperature_K": 600}, "method": {"name": "the phonons' Boltzmann equation with three-phonon, four-phonon and isotope scattering but none by spins, and wave-like tunnelling between branches, on forces from r²SCAN+U", "program": "The DFT code, phono3py 4.13 and FourPhonon 1.3, with our own scripts for the force constants"}, "notes": ["The conductivity is a mean over directions, for the perfect lattice as it is at 0 K, whether or not that survives to this temperature.", "The force constants were fitted to the forces in 44 randomly displaced supercells, with Born charges found by perturbation theory with PBEsol+U, on the crystal as relaxed in that, with a U of 3.9 eV on Mn.", "The forces are those of the ferromagnetic state that was calculated, at 0 K. Heat that the spins carry is left out, and so is their scattering of phonons. That scattering would lower the lattice's part, above all where the spins are disordered. In our test at 300 K, MnF₂, MnO and MnTe, and NiO and Fe₂O₃ with a U, came out at 0.7 to 1.4 times their measured conductivities, but Cr₂O₃ at 3.4 times.", "The strongest bonds set the cubic forces' share, which says little of a loosely held atom.", "The carriers' medians are weighted by the heat that each mode carries, and that of the free path needn't be the product of the other two. These medians follow whichever modes still carry the heat, so more scattering can raise them.", "Branches are counted from the lowest at each wavevector.", "The phonons' mesh has 147 wavevectors, and a listed mode's share of the heat is that of all its equivalent wavevectors together. The modes nearest Γ also stand for the longer waves that the mesh misses, so their shares, and those of the lowest frequencies, depend on the mesh. The four-phonon rates are sampled at random, so the lifetime and share of a mode that is scattered mostly that way can be far off.", "Tunnelling between branches is in the conductivity, and is left out of the shares of the heat and of the medians.", "The heat capacity and the diffusivity too are the vibrations' alone.", "Wavevectors q are in the reciprocal axes of the conventional cell.", "The vibrations are calculated without spin–orbit coupling, which can shift them with such heavy atoms.", "The remaining notes are on the crystal's structure and ground state.", "In our tests on oxides of divalent Mn or Ni, the gap in r²SCAN with a U was mostly too narrow, by up to 1.8 eV.", "With spin–orbit coupling a gap in r²SCAN+U is usually too narrow, so it needn't be nearer the real one than the gap without.", "r²SCAN+U can choose the wrong magnetic order, or give one to a crystal that really has none."], "caution": "Some of these results are doubtful; see the notes after them.", "values": {"conductivity_W_per_m_K": 1.4, "conductivity_by_axis_W_per_m_K": {"a": 1.4, "b": 1.4, "c": 1.4}, "isotopically_pure_conductivity_W_per_m_K": 1.4, "conductivity_in_100_nm_grains_W_per_m_K": 1.3, "conductivity_by_axis_within_one_100_nm_grain_W_per_m_K": {"a": 1.3, "b": 1.3, "c": 1.3}, "frequency_below_which_heat_is_carried_in_100_nm_grains_cm-1": {"50%": 56, "90%": 677}, "percent_of_heat_by_the_lowest_three_branches_in_100_nm_grains": 46, "lattice_thermal_diffusivity_mm2_per_s": 0.52, "isochoric_heat_capacity_MJ_per_m3_K": 2.67, "heat_carriers": {"median_free_path_nm": 5.4, "median_speed_km_per_s": 2.4, "median_lifetime_ps": 2.4, "percent_of_heat_capacity_that_carries_half_the_heat": 1.1}, "frequency_below_which_heat_is_carried_cm-1": {"50%": 54, "90%": 669}, "percent_of_heat_by_frequency_cm-1": {"0 to 100": 73, "100 to 200": 6, "200 to 300": 2, "300 to 400": 1, "400 to 500": 3, "500 to 600": 4, "600 to 700": 3, "700 to 800": 8}, "percent_of_heat_by_branch": {"1": 16, "2": 20, "3": 14, "4": 4, "5": 9, "6": 2, "7 to 102": 34}, "modes_that_carry_the_most_heat": [{"branch": 3, "at": "q = (1/7, 0, 0)", "equivalent_wavevectors": 6, "frequency_cm-1": 43, "speed_km_per_s": 4.9, "lifetime_ps": 4.1, "percent_of_heat": 6.4}, {"branch": 2, "at": "q = (1/7, 0, 0)", "equivalent_wavevectors": 6, "frequency_cm-1": 21, "speed_km_per_s": 2.8, "lifetime_ps": 8.9, "percent_of_heat": 4.6}, {"branch": 3, "at": "q = (0, 0, 1)", "equivalent_wavevectors": 2, "frequency_cm-1": 38, "speed_km_per_s": 3.9, "lifetime_ps": 10, "percent_of_heat": 4.6}, {"branch": 2, "at": "q = (0, 1/7, 1)", "equivalent_wavevectors": 6, "frequency_cm-1": 32, "speed_km_per_s": 2.4, "lifetime_ps": 9.1, "percent_of_heat": 3.6}, {"branch": 1, "at": "q = (1/7, 0, 0)", "equivalent_wavevectors": 6, "frequency_cm-1": 20, "speed_km_per_s": 2.5, "lifetime_ps": 8.2, "percent_of_heat": 3.3}, {"branch": 5, "at": "q = (1/7, 0, 1)", "equivalent_wavevectors": 6, "frequency_cm-1": 54, "speed_km_per_s": 4.1, "lifetime_ps": 2.7, "percent_of_heat": 3.0}, {"branch": 2, "at": "q = (1/7, 0, 1)", "equivalent_wavevectors": 6, "frequency_cm-1": 32, "speed_km_per_s": 2.4, "lifetime_ps": 7.6, "percent_of_heat": 3.0}, {"branch": 5, "at": "q = (0, 1/7, 1)", "equivalent_wavevectors": 6, "frequency_cm-1": 54, "speed_km_per_s": 4.0, "lifetime_ps": 2.4, "percent_of_heat": 2.6}], "heat_capacity_weighted_anharmonic_linewidth_percent_of_frequency": 7.0, "cubic_forces_at_classical_thermal_displacements_percent_of_harmonic": 20, "four_phonon_percent_of_heat_carrying_phonons_scattering": 16, "tunnelling_percent_of_conductivity": 39}, "structure": {"cell": {"a": 6.841, "c": 36.893}, "sites": [["K", "12c", 0, 0, 0.1715], ["Mn", "6b", 0, 0, 0], ["U", "18e", 0.364, 0, 0.25], ["O", "12c", 0, 0, 0.0948], ["O", "18e", 0.7482, 0, 0.25], ["O", "36f", 0.0185, 0.2796, 0.5323]], "relaxed_in": "r²SCAN+U (U = 1.7 eV on Mn and 1 eV on uranium)", "starting_structure": "a measured one from the Crystallography Open Database"}, "ground_state": {"method": "r²SCAN+U", "program": "dft", "energy_above_hull_meV_per_atom": 0, "magnetic_order": "ferromagnetic"}, "notes_on_the_results": {"notes": ["The conductivity would be 12% higher without four-phonon scattering, and unchanged in the relaxation-time approximation.", "Our own correction for the longest sound waves, which phono3py's mesh samples poorly, gives 9% of the conductivity.", "The grains' walls are taken to scatter every phonon. The conductivity in grains includes 0.55 W/(m K) of tunnelling, which was calculated again with the walls' scattering added to the modes' widths. The values by axis within one grain include tunnelling.", "Tunnelling isn't calculated again for the mean values without four-phonon scattering and with one isotope of each element, but is held at 0.55 W/(m K).", "By the fitted force constants, the lowest optical mode at Γ is 48 cm⁻¹, moving the atoms mostly perpendicular to c, with 84% of its kinetic energy on U and 16% on O; and the lowest mode of the waves that double the cell, at q = (0, 0, 3/2), is 32 cm⁻¹, moving the atoms mostly perpendicular to c, with 74% of its kinetic energy on U and 17% on O. Under 40 cm⁻¹ the fit can be off by tens of cm⁻¹, and can hide a weak instability. A mode can be low because its atoms are heavy, so these shares needn't show which atom is held most loosely.", "At 600 K its phonons are strongly damped. Heat then also shifts their frequencies, which is left out, and can change the value by a third or more.", "A separate calculation of its harmonic spectrum, by frozen waves, found no imaginary mode at its own wavevectors.", "The remaining notes are on the crystal's structure and ground state.", "The ground state's band edges weren't searched for again with spin–orbit coupling, so its gap with that may be too wide."], "on_the_method": {"known_error": "In our test of r²SCAN near 300 K on 7 crystals with such strongly damped phonons, it was typically a factor of 1.4 from the measured value, and mostly too low. None of those was a metal or a magnet, or held hydrogen."}}, "run_times": {"this_property": ["Drawing of randomly displaced supercells: 3 s on 4 vCPUs (AMD EPYC).", "r²SCAN+U single point, 42 runs (spin-polarised): from 4.1 min (102 atoms, 6 k-points) to 39 min (102 atoms, 16 k-points) on 16 vCPUs, summing to 12 h.", "r²SCAN+U single point, 6 runs (2×2×2 k-mesh, spin-polarised): from 7.4 min (136 atoms) to 16 min (170 atoms) on 32 vCPUs (AMD EPYC), summing to 62 min.", "PBEsol+U single point (34 atoms, 25 k-points, spin-polarised): 39 s on 4 vCPUs (AMD EPYC).", "PBEsol+U single point (34 atoms, 100 k-points, spin-polarised): 42 s on 16 vCPUs (AMD EPYC).", "PBEsol+U relaxation (34 atoms, 25 k-points, spin-polarised, 6 steps): 53 s on 16 vCPUs (AMD EPYC).", "PBEsol+U single point with band energies, 2 runs (34 atoms, 100 k-points, spin-polarised): 49 s (bands at 27 k-points) and 70 s (bands at 11 k-points) on 16 vCPUs.", "PBEsol+U DFPT permittivity and Born charges with their ground state (34 atoms, 32 k-points, 256-point k-mesh for the field's response in a reduced basis, spin-polarised): 11 min on 32 vCPUs (AMD EPYC).", "phono3py and FourPhonon, phonon Boltzmann transport with three-phonon scattering and randomly sampled four-phonon processes, after a fit of force constants to given forces (34 atoms, 147 three-phonon q-points): 4.0 min on 16 vCPUs (AMD EPYC).", "Together these used 228 vCPU-hours."]}}